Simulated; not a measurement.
{"formula": "Ca2IrAl3", "space_group": "R-3m", "property": "Mössbauer parameters", "of": {"nucleus": "193Ir"}, "method": {"name": "r²SCAN", "program": "dft", "known_error": "These runs use's own PAW data, which differ from the ground state's."}, "notes": ["Spin–orbit coupling is left out, which can move the gradients at and beside Ir. In our tests it moved some heavy elements' by next to nothing, and Bi's in Bi₂Se₃ by over half."], "caution": "The crystal's structure or ground state is in some doubt; see the notes after the results.", "values": {"sites": {"Ir": {"isomer_shift_mm_per_s": 0.2, "quadrupole_splitting_mm_per_s": -0.14, "Vzz_1e21_V_per_m2": -0.92, "asymmetry": 0, "Vzz_axis": "along c"}}}, "structure": {"cell": {"a": 5.502, "c": 13.283}, "sites": [["Ca", "6c", 0, 0, 0.3722], ["Ir", "3a", 0, 0, 0], ["Al", "9d", 0.5, 0, 0.5]], "relaxed_in": "r²SCAN", "starting_structure": "a calculated one from the Alexandria database"}, "ground_state": {"method": "r²SCAN", "program": "dft", "energy_above_hull_meV_per_atom": 94, "magnetic_order": "none"}, "notes_on_the_results": {"notes": ["The parameters are for atoms at rest. Velocities are for the γ ray of 73 keV. The splitting has the sign of eQVzz, for the ground level's tabulated quadrupole moment Q of +751 mb (Stone, IAEA, INDC(NDS)-0833, 2021).", "At Ir, a coarser mesh of k-points changes the quadrupole splitting by 0.03 mm/s.", "By Löwdin's projections in the DFT code, Ir's d orbitals hold 8.19 electrons, and dxy + dx²−y² − (dxz + dyz)/2 − dz² is +0.10, with z along the axis of Vzz. These counts move charge from anions to cations, so they compare only between sites with like neighbours, and to about 0.03 electron. A positive imbalance makes Vzz more positive, but uneven p orbitals, which aren't counted, often outweigh it.", "The isomer shift is against Ir metal, from the density at the nucleus by a straight line that is fitted to the measured shifts of 7 sites. So few sites make the known error itself unsure, and five of them are complex ions, which we calculated in salts of our own choice.", "The remaining notes are on the crystal's structure and ground state.", "The crystal lies 94 meV per atom above another structure of this formula, one from OQMD in space group P6_3/mmc."]}, "run_times": {"this_property": ["r²SCAN single point with electric field gradients (6 atoms, 15×15×15 k-mesh): 26 s on 4 vCPUs (Intel Xeon).", "r²SCAN single point with electric field gradients on a coarser k-mesh as a check (6 atoms, 12×12×12 k-mesh): 42 s on 4 vCPUs (Intel Xeon).", "r²SCAN single point (6 atoms, 9×9×9 k-mesh): 20 s on 4 vCPUs (Intel Xeon).", "Together these used 5.9 vCPU-minutes."]}}